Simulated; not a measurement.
{"formula": "YCoAl2", "space_group": "Cmcm", "property": "surface energy and work function", "of": {"face": "(1 0 0)", "termination": "YCoAl2, with YCoAl2 at 2.00 Å beneath it as cut"}, "method": {"name": "r²SCAN on a slab", "program": "dft", "known_error": "In our r²SCAN tests, work functions were 0.2 eV too low on average and up to 0.7 (37 faces of 16 crystals), and five elements' mean surface energies within 21% of measurement; compounds' are untested."}, "notes": ["The slab has no spin, so any moment that Co would take up at the face is left out.", "The surface stress is rough: in our test on one face of a metal, it went from 0.8 to 1.9 N/m with the mesh and the thickness.", "The cut breaks 22.7 Y–Al (3.12 to 3.30 Å), 11.3 Co–Al (2.47 Å), 5.7 Al–Al (2.76 Å) and 5.7 Y–Co (3.04 Å) bonds per nm², for the two new faces together.", "The slab is bare and stoichiometric. A learned potential (PET-OMat) chose its cut and starting positions, from which r²SCAN relaxed it. A reconstruction may have been missed, and no other thickness was tried.", "The remaining notes are on the crystal's structure and ground state.", "r²SCAN puts the magnetic metals Cr, Fe and Co too low in energy beside many of their compounds, so one that has been made can seem unstable, most of all where that element is among its competing phases."], "structure": {"cell": {"a": 4.004, "b": 10.134, "c": 6.959}, "sites": [["Y", "4c", 0, 0.0581, 0.25], ["Co", "4c", 0, 0.7843, 0.25], ["Al", "8f", 0, 0.3352, 0.0568]], "relaxed_in": "r²SCAN", "starting_structure": "a calculated one from the Materials Project", "slab": {"atoms": 48, "thickness_A": 12.0, "surface_cell": {"a": 6.96, "b": 10.13, "gamma": 90.0}}}, "values": {"surface_energy_J_per_m2": 1.81, "work_function_eV": 4.12, "tensile_surface_stress_averaged_over_directions_N_per_m": 1.6, "outer_atoms_move_out_from_slab_middle_A": {"Y": -0.1, "Co": -0.12, "Al": -0.04}}, "ground_state": {"method": "r²SCAN", "program": "dft", "energy_above_hull_meV_per_atom": 15, "magnetic_order": "none"}, "run_times": {"this_property": ["The learned potential PET-OMat, first guess at the structure, which DFT may not use (8 atoms): 13 s on 4 vCPUs (AMD EPYC).", "The learned potential PET-OMat, screening and relaxations of candidate slabs, 3 runs (at most 112 atoms): from 31 s (1 face) to 1.8 min (13 faces) on 16 vCPUs, summing to 2.9 min.", "r²SCAN relaxation in a fixed cell (24 atoms, 54 k-points, cell with vacuum, 5 steps): 2.2 min on 4 vCPUs (Intel Xeon Platinum 8488C).", "r²SCAN single point, 2 runs: 34 s (8 atoms, 1,456 k-points) and 99 s (24 atoms, 112 k-points, cell with vacuum) on 4 vCPUs (Intel Xeon 6975P-C).", "r²SCAN relaxation in a fixed cell, 2 runs (cell with vacuum): 15 s (16 atoms, 81 k-points, 4 steps) and 76 s (48 atoms, 24 k-points, 6 steps) on 16 vCPUs (AMD EPYC).", "r²SCAN single point, 4 runs: from 14 s (8 atoms, 1,960 k-points) to 48 s (48 atoms, 48 k-points, cell with vacuum) on 16 vCPUs (AMD EPYC), summing to 1.9 min.", "Together these used 2.0 vCPU-hours.", "These runs were for 3 cuts of its faces together."]}}